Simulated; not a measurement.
{"fragment": "cyclo[CH2CH2CH2CH2CH2]", "formula": "C5H10", "face": "ε-TaN(10-11)", "about": "Part of a network of reactions for the thermal atomic layer deposition of TaN on itself. The slab was cut from the crystal at rev-vdW-DF2's lattice (a = 5.210, c = 2.913 Å), and is 9.2 Å thick, with its lowest 58% of atoms held and N outermost. In rev-vdW-DF2 it had the lowest surface energy of 12 endings with the film's own formula, of 4 low-index faces that aren't polar, each in its smallest cell. In rev-vdW-DF2's tests of this slab with Cl, CO and an adatom, a finer k-mesh than the energies' moved an energy of adsorption by up to 0.02 eV (0.7%), a wider cell (where the site was the same) by 0.006 eV (0.3%), and more held layers by 0.03 eV (1.1%), where the percentages are of those energies' mean size. Vibrations are taken on a rigid slab, so by the reduced mass the stretch of a bond to one of its N, other than H's, can be a quarter or more too low. The film is taken to be this form of the crystal, though it may grow in another, or be amorphous.", "method": "Plane-wave PAW DFT. rev-vdW-DF2 made the structures and vibrations, from starts that learned potentials proposed, and r²SCAN+rVV10, optB88-vdW and RPBE are single points on those structures. optB88-vdW is close kin to rev-vdW-DF2, so their agreement shows little, and RPBE has no dispersion, so it binds large fragments too weakly. A star marks what is adsorbed. Each fragment is alone in its cell on a clean face, where a film that grows is crowded and rough. Energies are electronic, with no zero-point energy unless they say so. The slab is Ta48N48, with its lowest 56 atoms held, in a cell of 1.12 nm² by 27.5 Å, with a dipole correction. Its k-mesh is 2×2 shifted for structures and 3×3 shifted for energies, which are extrapolated from a Gaussian smearing of 0.2 eV. Each energy had a search for lower electronic states. rev-vdW-DF2's also tested for a magnet, and the other methods have spin only where it found one. Free molecules and solids were relaxed in rev-vdW-DF2 too, in cells and meshes of their own, and each method has one cutoff for them and the slab. Atoms count as bonded within 1.22 times the sum of their covalent radii plus 0.1 Å, and hollows of different stacking aren't told apart. Wavenumbers are with the slab held still, so by the reduced mass the stretch of a bond to one of its atoms is too low, by up to about half where that atom is much the lighter.", "search": "The learned potential PET-MAD relaxed 112 starts, which were made by docking it at random sites. It then tried 96 changes to the lowest. Another learned potential relaxed 144 more starts. DFT relaxed 5 of the proposed structures.", "known_errors": ["Against 9 binding energies of H, O and small molecules on Ru, Rh and Ir, derived from measurements, the mean absolute error was 0.33 eV (29% of the mean size) in rev-vdW-DF2, 0.49 (43%) in r²SCAN+rVV10, 0.33 (29%) in optB88-vdW and 0.29 (25%) in RPBE. In rev-vdW-DF2, all of them were too strong. RPBE's error is mostly that of NH₃ and two alkanes, which it binds too weakly or not at all. In rev-vdW-DF2, 7 differences between them of over 0.2 eV (0.61 on average) were 25% off, and 100% had the right sign. So rev-vdW-DF2 missed our pass mark (0.2 eV and 25%, with differences under 50% off and 85% right in sign). Trends between faces are barely tested. No measured case had a halogen, a precursor or a large ligand, or was on Mo or a compound.", "A random 75 early fragments were searched again, about three times as hard and from another seed. In rev-vdW-DF2 that found a state over 0.1 eV lower (3% of a mean formation energy) in 6 of them, by at most 0.8 eV. The larger ones among them had had about 50 to 65 starts on PET-MAD, where later ones have 112."], "adsorption_energy_eV": {"reaction": "cyclo[CH2CH2CH2CH2CH2](g) → cyclo[CH2CH2CH2CH2CH2]*", "rev-vdW-DF2": -0.77, "r²SCAN+rVV10": -0.92, "optB88-vdW": -0.86, "RPBE": 0.05, "range": "0.97 eV, 149% of their mean size (0.15 eV without RPBE)", "signs": "differ, but only by RPBE's"}, "formation_energy_eV": {"reaction": "5 CH4(g) → cyclo[CH2CH2CH2CH2CH2]* + 5 H2(g)", "rev-vdW-DF2": 2.68, "r²SCAN+rVV10": 3.0, "optB88-vdW": 2.62, "RPBE": 4.15, "range": "1.53 eV, 49% of their mean size (0.38 eV without RPBE)", "signs": "agree"}, "desorption": {"about": "Whole, by detailed balance with an ideal gas, assuming that every collision sticks with no barrier, on 15 sites a nm². It may react sooner. The adsorbate's atoms vibrate harmonically on a rigid slab, with imaginary modes and those under 50 cm⁻¹ raised to that, which understates the entropy of what is loosely bound.", "°C": [200, 300, 400], "rev-vdW-DF2_zero_point_change_on_adsorbing_eV": 0.0, "free_energy_of_adsorption_at_10_Pa_eV": {"rev-vdW-DF2": [0.44, 0.69, 0.93], "r²SCAN+rVV10": [0.3, 0.54, 0.79], "optB88-vdW": [0.36, 0.6, 0.85]}, "log10_rate_constant_per_s": {"rev-vdW-DF2": [8.7, 10.0, 10.9], "r²SCAN+rVV10": [7.1, 8.7, 9.8], "optB88-vdW": [7.8, 9.2, 10.2], "range": [1.6, 1.3, 1.1]}, "unbound_at_this_structure_or_too_weakly_bound_for_a_rate_in": ["RPBE"]}, "in_rev-vdW-DF2": {"bonded": "C to 1 Ta; H to 1 Ta", "bonds_to_the_slab_Å": {"C13–Ta(s)": [2.7], "H14–Ta(s)": [2.15]}, "own_bonds_Å": {"C1–C4": 1.53, "C4–C7": 1.54, "C7–C10": 1.55, "C1–C13": 1.53, "C10–C13": 1.54}, "bader_charge_e": -0.04, "bader_charges_e": {"C1": 0.04, "C4": 0.04, "C7": 0.04, "C10": 0.03, "C13": -0.05}, "work_function_eV": {"clean": 4.28, "with_it": 3.75}, "d_band_centre_of_the_bonded_atoms_when_clean_eV": 0.78, "largest_move_of_a_slab_atom_Å": 0.04, "wavenumbers_cm-1": "31 44 59 86 102 115 147 319 555 639 744 824 871 881 883 900 923 986 1007 1036 1115 1118 1170 1197 1216 1250 1259 1279 1293 1301 1428 1432 1435 1454 1509 2522 2888 2901 2936 2954 2963 2989 2992 3000 3008", "structure_Å": "C1 0.00 0.00 2.98; H2 0.78 -0.62 2.51; H3 0.44 0.49 3.87; C4 -1.27 -0.78 3.35; H5 -1.54 -1.43 2.51; H6 -1.14 -1.42 4.24; C7 -2.34 0.32 3.54; H8 -2.38 0.63 4.59; H9 -3.35 -0.05 3.27; C10 -1.91 1.50 2.64; H11 -2.65 1.71 1.85; H12 -1.78 2.43 3.22; C13 -0.56 1.07 2.04; H14 -0.80 0.48 1.09; H15 0.14 1.91 1.85; Ta(s) 0.19 1.50 -0.52"}, "run_times": ["a search for a fragment's poses with the learned potential PET-MAD (111 atoms): 970 s on 16 vCPUs (AMD EPYC).", "relaxations with a learned potential, and not DFT (111 atoms): 41 s on one shared H100.", "rev-vdW-DF2 relaxation of a slab, 6 runs (96 to 111 atoms): 72 to 2,235 s each on 16 vCPUs (AMD EPYC, Intel Xeon).", "rev-vdW-DF2 single point on a slab, with a search for lower electronic states, 2 runs (96 atoms): 88 to 674 s each on 16 vCPUs (AMD EPYC, Intel Xeon).", "r²SCAN+rVV10 single point on a slab, with a search for lower electronic states, 2 runs (96 to 111 atoms): 280 to 318 s each on 16 vCPUs (AMD EPYC).", "optB88-vdW single point on a slab, with a search for lower electronic states, 2 runs (96 to 111 atoms): 107 to 127 s each on 16 vCPUs (AMD EPYC, Intel Xeon).", "RPBE single point on a slab, with a search for lower electronic states, 2 runs (96 to 111 atoms): 103 to 153 s each on 16 vCPUs (Intel Xeon).", "a run of the DFT code that needed more memory (111 atoms): 444 s on 16 vCPUs (AMD EPYC).", "rev-vdW-DF2 single point on a slab, with a search for lower electronic states (111 atoms): 520 s on 32 vCPUs (AMD EPYC).", "rev-vdW-DF2 force constants of an adsorbate by finite differences in the DFT code, 3 runs (111 atoms): 994 to 3,784 s each on 16 vCPUs (AMD EPYC, Intel Xeon)."]}